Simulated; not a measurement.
{"compound": "Ni(C6H14PSe2)2", "formula": "C12H28NiP2Se4", "g_per_mol": 608.9, "ligands_with_charges_guessed_from_their_bond_lengths": {"C6H14PSe2": "CC(C)P(=[Se])([Se-])C(C)C, bound by 2 Se"}, "crystal": "The start is a measured structure (at 100 K, Maneeprakorn et al., 2009, doi:10.1039/b816903a; COD 7000799). As it's used here, it's in P2_1/c and is made of molecules, with 2 C12H28NiP2Se4 in a primitive cell.", "method": "Plane-wave PAW DFT in VASP 6.6.1, at 520 eV, without spin–orbit coupling. rev-vdW-DF2 relaxed the crystal, with its cell and in its starting symmetry unless a mode at Γ proved clearly unstable, and the free molecule. r²SCAN-D4, r²SCAN+rVV10 and, in all but the dearest crystals, PBE0-D4 are single points on those structures. The compound is taken to stay this crystal and to evaporate whole: melting, other crystal forms, the loss of a ligand and decomposition weren't calculated, so a value doesn't show that it can be sublimed. Each molecule is in a cube that keeps it over 9 Å from its images, with a dipole correction. The crystal's k-mesh is 2×2×2 for its energies, in a primitive cell of 9.3×10.1×10.8 Å. PBE0's exact exchange is cut off at 7 Å in both phases. No larger or smaller molecule was tried in the vapour. Every method shares rev-vdW-DF2's harmonic vibrations. The crystal has no thermal expansion or disorder, which overstates the entropy of sublimation and the pressure. The gas is ideal, with one conformer and any mirror image. Above its melting point the real pressure is the liquid's, which is lower. The vibrations come from finite differences, of 0.007 Å in the gas and 0.015 Å in the crystal, in a cell of 188 atoms at one k-point, with Phonopy and no dipole–dipole correction. Imaginary modes count as real, and none as under 8 cm⁻¹. By our own approximation, each group that can turn has a weak further spring, so that its entropy tends to a free rotor's and doesn't grow without limit.", "known_errors": ["In a check against measurements, rev-vdW-DF2 met our marks for enthalpies and temperatures, but missed our mark for changes between like compounds. They're mostly halides, carbonyls, cyclopentadienyls and β-diketonates, with no amide or alkoxide. Some vibrations, single points and gases' shapes were redone after its first scores.", "On 69 measured crystals the enthalpy's mean error was 13% in rev-vdW-DF2, 13% in r²SCAN-D4, 19% in r²SCAN+rVV10 and 11% in PBE0-D4, with biases of +8%, +3%, +17% and +3%. Part of that is the measurements', as two of one compound differ by 13% on average, in the 39 that have several. In rev-vdW-DF2 the change between 92 like pairs was off by 14 kJ/mol (81% of its mean size), with the right sign in 40 of the 53 changes of 10 kJ/mol or more.", "On 29, the kelvins at which a measured pressure is reached were off by 8%, 12%, 8% and 12%, in that order of methods, and the pressures by a mean 1.0, 1.6, 1.0 and 1.7 powers of ten. For the 16 metal-organics, hypothetical packings included, log10 of the calculated pressure over the measured one averaged +1.2, +1.9, +0.1 and +2.4, and 9 M(acac)3's entropies of sublimation were 12 to 20% too high, which r²SCAN+rVV10's high enthalpies offset.", "Hypothetical packings were off by 24% in 25 enthalpies and 15% in 6 temperatures, in rev-vdW-DF2. The worst temperature, ZrBr4's, was off by -44%.", "A second DFT program, our DFT code, repeated 44 early crystals' static energies on the same structures. It differed by a mean 1.5% in r²SCAN+rVV10, but was always lower in rev-vdW-DF2: by 4 to 7% for compounds with carbon, and by up to 18% for halides.", "In small crystals, 680 eV (six tested) or finer grids (five) moved the static energies by 0.6% at most. Another 3 Å on the least vacuum and the mesh's least repeat (eleven) moved them by up to 0.3%, or 2% in SbI3. A larger cell for the vibrations moved six crystals' entropies by up to 1.6%, and their lowest optical modes by up to 7%, but in 39 whose first cell had forces of over 0.04 eV/Å it moved the entropy by up to 6%, and in 17 of those a low mode by 10 to 58%. ", "For a random 30 early molecules of over 35 atoms, a longer search of the gas's shapes, from another seed, gained at most 0.6 kJ/mol (0.3% of the static energy). "], "spin": {"net_unpaired_electrons": "0", "about": "The lowest that was found in r²SCAN, for the molecule in its starting shape. It's held in both phases, with the crystal's molecules parallel.", "others_in_kJ_per_mol_above_it": {"2": 50}}, "sublimation": [{"change": "Ni(C6H14PSe2)2, crystal → Ni(C6H14PSe2)2, gas", "static_energy_kJ_per_mol": {"rev-vdW-DF2": 169.7, "r²SCAN-D4": 154.6, "r²SCAN+rVV10": 169.3, "PBE0-D4": 161.0, "range": "15.1 kJ/mol, 9% of their mean size"}, "enthalpy_at_298_K_kJ_per_mol": {"rev-vdW-DF2": 166.7, "r²SCAN-D4": 151.6, "r²SCAN+rVV10": 166.4, "PBE0-D4": 158.0, "range": "15.1 kJ/mol, 9% of their mean size"}, "entropy_at_298_K_and_1_bar_J_per_mol_K": 270, "zero_point_change_kJ_per_mol": -2.5}], "vapour_pressure_over_the_crystal": {"°C": [25, 200, 250, 300], "log10_Pa": {"r²SCAN-D4": [-7.4, 2.3, 3.9, 5.2], "r²SCAN+rVV10": [-10.0, 0.7], "PBE0-D4": [-8.6, 1.6, 3.2, 4.6]}, "K_at_which_it_is_133_Pa_(1_Torr)": {"rev-vdW-DF2": 516, "r²SCAN-D4": 468, "r²SCAN+rVV10": 514, "PBE0-D4": 488, "range": "48 K, 10% of their mean size"}}, "parts_of_the_first_static_energy_kJ_per_mol": {"parting_the_rigid_molecules_in_rev-vdW-DF2": 175.6, "their_relaxing_in_the_gas_in_rev-vdW-DF2": -5.9, "the_D4_term_of_r²SCAN-D4": 94.7, "the_D4_term_of_PBE0-D4": 159.8}, "in_rev-vdW-DF2": {"mean_bonds_Å": {"measured": {"Ni–Se": 2.358}, "relaxed_crystal": {"Ni–Se": 2.359}, "gas": {"Ni–Se": 2.358}}, "crystal": {"density_g_per_cm3": 2.007, "short_contacts_between_molecules_Å": {"H···H": 2.15, "C···H": 2.81, "C···C": 3.48}, "lowest_optical_modes_at_Γ_cm-1": "27 33 34 37 37 45 46 46 47 55 57 58", "space_group": "P2_1/c", "hall_symbol": "-P 2ybc", "cell_Å_and_degrees": [9.289, 10.806, 12.785, 90.0, 128.282, 90.0], "fractional_sites": "Se 0.4866 0.8029 0.5730; Se 0.6801 0.0719 0.7218; Ni 0.5000 0.0000 0.5000; P 0.6876 0.8770 0.7755; C 0.7489 0.9341 0.0107; C 0.4205 0.9033 0.8078; C 0.9245 0.6731 0.9037; C 0.9838 0.8211 0.7803; C 0.6184 0.8601 0.8821; C 0.9187 0.8082 0.8642; H 0.8941 0.9075 0.0675; H 0.7096 0.9189 0.0753; H 0.7354 0.0339 0.9879; H 0.3829 0.8938 0.8739; H 0.3233 0.8493 0.7166; H 0.4082 0.0016 0.7803; H 0.8329 0.6151 0.8145; H 0.0654 0.6377 0.9573; H 0.8856 0.6619 0.9689; H 0.1237 0.7834 0.8364; H 0.9842 0.9182 0.7543; H 0.8942 0.7681 0.6871; H 0.6284 0.7599 0.9040; H 0.0067 0.8652 0.9555"}, "gas": {"Ni(C6H14PSe2)2": {"search": "The learned potential OrbMol-v2 relaxed 32 shaken starts, with any groups turned, and no other isomer tried. DFT relaxed the shape that it has in the crystal's start, and the potential's lowest. They ended within 0.3 kJ/mol.", "ligand_atoms_at_bonding_distance": "Ni has 4 Se", "dipole_D": 0.0, "symmetry_within_0.3_Å": {"symmetry_number": 1}, "lowest_modes_cm-1": "5 18 19 49 55 59 62 67 86 91 100 110", "structure_Å": "Se 0.194 0.011 2.349; Se -2.050 -1.155 0.154; Se -0.194 -0.011 -2.349; Se 2.050 1.155 -0.154; Ni 0.000 0.000 0.000; P -1.933 -0.501 2.241; P 1.933 0.501 -2.241; C -3.940 -2.131 3.295; C -1.582 -3.067 3.262; C -2.890 1.408 4.044; C -2.695 2.116 1.619; C 3.940 2.131 -3.295; C 1.582 3.067 -3.262; C 2.890 -1.408 -4.044; C 2.695 -2.116 -1.619; C -2.447 -1.817 3.442; C -3.014 0.970 2.580; C 2.447 1.817 -3.442; C 3.014 -0.970 -2.580; H -4.582 -1.273 3.543; H -4.211 -2.958 3.971; H -4.172 -2.453 2.267; H -1.845 -3.810 4.030; H -0.512 -2.833 3.351; H -1.751 -3.515 2.271; H -1.847 1.673 4.280; H -3.510 2.302 4.212; H -3.223 0.634 4.751; H -3.399 2.944 1.794; H -2.777 1.800 0.569; H -1.671 2.486 1.784; H 4.582 1.273 -3.543; H 4.211 2.958 -3.971; H 4.172 2.453 -2.267; H 1.845 3.810 -4.030; H 0.512 2.833 -3.351; H 1.751 3.515 -2.271; H 1.847 -1.673 -4.280; H 3.510 -2.302 -4.212; H 3.223 -0.634 -4.751; H 3.399 -2.944 -1.794; H 2.777 -1.800 -0.569; H 1.671 -2.486 -1.784; H -2.246 -1.378 4.437; H -4.038 0.604 2.377; H 2.246 1.378 -4.437; H 4.038 -0.604 -2.377"}}}, "doubts": ["Some of these results are doubtful; see the notes after them."], "notes_on_the_results": {"doubts": ["Free Ni(C6H14PSe2)2 has 1 mode under 15 cm⁻¹ in size. Unless it's only a group's turning, such a mode swings too far in the harmonic model, and each may overstate the pressure two to four times."]}, "run_times": ["r²SCAN single point on a molecule, to choose its spin, in VASP, 2 runs (47 atoms): 75 to 381 s each on 16 vCPUs (AMD EPYC).", "rev-vdW-DF2 relaxation of a crystal and its cell in VASP (94 atoms): 381 s on 16 vCPUs (Intel Xeon).", "rev-vdW-DF2 force constants of a crystal by finite differences in VASP, 3 runs (188 atoms): 4,620 to 5,558 s each on 16 vCPUs (AMD EPYC).", "phonons and free energies from the force constants, in Phonopy (94 atoms): 3 s on 4 vCPUs (AMD EPYC).", "single points on a crystal, up to r²SCAN+rVV10, in VASP (94 atoms): 545 s on 16 vCPUs (AMD EPYC).", "single points on a crystal, up to PBE0, in VASP (94 atoms): 3,340 s on 16 vCPUs (AMD EPYC).", "rev-vdW-DF2 single point on a molecule in its crystal's shape, in VASP (47 atoms): 192 s on 16 vCPUs (AMD EPYC).", "a search of a molecule's shapes, with the learned potential OrbMol-v2 (47 atoms): 107 s on 8 vCPUs (AMD EPYC).", "rev-vdW-DF2 relaxation of a molecule in VASP, 2 runs (47 atoms): 609 to 1,252 s each on 16 vCPUs (AMD EPYC, Intel Xeon).", "rev-vdW-DF2 force constants of a molecule by finite differences in VASP, 4 runs (47 atoms): 2,175 to 2,713 s each on 16 vCPUs (AMD EPYC, Intel Xeon).", "single points on a molecule, up to r²SCAN+rVV10, in VASP (47 atoms): 521 s on 16 vCPUs (AMD EPYC).", "single points on a molecule, up to PBE0, in VASP (47 atoms): 432 s on 16 vCPUs (AMD EPYC)."]}